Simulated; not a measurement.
{"formula": "TaCo2Ni", "space_group": "P4/mmm", "property": "magnetic moments under pressure", "method": {"name": "r²SCAN, from cells of slightly less and more volume with the shape and atoms relaxed, at 0 K", "program": "dft", "known_error": "In our tests of r²SCAN on three strongly magnetic metals, the net moment's fall with pressure was within 12% of the measured one in two of them, but three times too small in YFe₂, and in 29 crystals whose d ln m/d ln V was 1 or more, another meta-GGA found no magnetic order in half, and typically differed by a factor of two in the rest."}, "notes": ["The values leave out spin–orbit coupling.", "The remaining notes are on the crystal's structure and ground state.", "r²SCAN puts the magnetic metals Cr, Fe and Co too low in energy beside many of their compounds, so one that has been made can seem unstable, most of all where that element is among its competing phases.", "r²SCAN can give a metal moments that are too large, or that the real one lacks, and can choose the wrong order."], "values": {"log_moment_slope_with_log_volume": 1.9, "hydrostatic_bulk_modulus_GPa": 250}, "structure": {"cell": {"a": 3.659, "c": 3.537}, "sites": [["Ta", "1a", 0, 0, 0], ["Co", "2e", 0, 0.5, 0.5], ["Ni", "1c", 0.5, 0.5, 0]], "relaxed_in": "r²SCAN", "starting_structure": "a calculated one from the Alexandria database"}, "ground_state": {"method": "r²SCAN", "program": "dft", "energy_above_hull_meV_per_atom": 20, "magnetic_order": "ferromagnetic"}, "notes_on_the_results": {"notes": ["With 2% less and more volume (steps of 0.02 in ln V), and the shape and atoms relaxed, in the same magnetic order, the pressure changes by +5.24 and −4.78 GPa, which is a bulk modulus of 250 GPa. Each 1% of volume changes a by 0.33% and c by 0.35%.", "The integral of the spin density's size, which is 0.51 μB per atom, changes by −3.61% when squeezed and by +3.97% when stretched, so d ln m/d ln V is 1.90. The net moment changes by −0.003 and +0.002 μB per formula unit.", "The remaining notes are on the crystal's structure and ground state.", "The crystal lies 20 meV per atom above another structure of this formula, one from our own calculations in space group Cmcm."]}, "run_times": {"this_property": ["r²SCAN relaxation in a fixed cell, 5 runs (4 atoms, 4,212 k-points, spin-polarised, 1 step): 7 to 15 s each on 16 vCPUs (AMD EPYC), summing to 55 s."]}}